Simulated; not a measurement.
{"formula": "Rb2AgCuCl6", "space_group": "I4/mmm", "property": "magnetic ground state among collinear orders", "method": {"name": "r²SCAN+U+rVV10 (U = 3 eV on Cu)", "program": "dft", "known_error": "It can choose the wrong order, or give one to a crystal that really has none, and on three antiferromagnets of divalent Cu in our tests, r²SCAN with a U made the strongest coupling 1.3 to 1.9 times the measured one. Its competing phases and elements may have used any of our builds. Put on one zero, their energies agreed within 0.13 meV per atom in nine of ten, but about one magnetic run in fifty ended in another state."}, "notes": ["The moments are spins alone, and a site's is that within a sphere whose radius is about 0.4 of its atom's shortest bond.", "A label such as Cl1 counts that element's sites, in the structure's order."], "caution": "Some of these results are doubtful; see the notes after them.", "values": {"magnetic_order": "antiferromagnetic", "kind_of_order_is_decided_in_this_method": true, "net_moment_μB_per_formula_unit": 0.0, "site_moments_μB": {"Ag": [0.09, -0.09], "Cu": [0.32, -0.32], "Cl1": [0.03, -0.03], "Cl2": [0.04, -0.04, 0.0]}, "list_of_orders": [{"order": "the ground state's order (spins opposed in all of the Cu–Cu pairs at 6.94 Å and half at 7.07 Å)", "energy_meV_per_magnetic_atom": -2.7}, {"order": "parallel spins", "energy_meV_per_magnetic_atom": 0}, {"order": "spins opposed in none of the Cu–Cu pairs at 6.94 Å and all at 7.07 Å", "energy_meV_per_magnetic_atom": 4.2}, {"order": "no moments", "energy_meV_per_magnetic_atom": 16.1}]}, "structure": {"cell": {"a": 6.956, "c": 10.167}, "sites": [["Rb", "4d", 0, 0.5, 0.25], ["Ag", "2a", 0, 0, 0], ["Cu", "2b", 0, 0, 0.5], ["Cl", "4e", 0, 0, 0.2382], ["Cl", "8h", 0.2671, 0.2671, 0]], "relaxed_in": "r²SCAN+U+rVV10 (U = 3 eV on Cu)", "starting_structure": "a calculated one from the Alexandria database"}, "ground_state": {"method": "r²SCAN+U+rVV10", "program": "dft", "energy_above_hull_meV_per_atom": 9}, "notes_on_the_results": {"notes": ["By their coarse meshes of k-points, the list's energies can be several meV off.", "Spins are opposed in all of the Cu–Cu pairs at 6.96 Å and in half at 7.07 Å. The spins form alternating (110) layers, 4.9 Å apart.", "This is the lowest state found from seven collinear starts. The list's distances and energies, per Cu, are from rougher runs with fewer k-points, on the structure relaxed from parallel spins. With the two compared states relaxed and with the full k-points, this state lies 10.4 meV per Cu below parallel spins.", "In its magnetic order, a distortion strains the crystal by up to 1.2% and shifts atoms by up to 0.06 Å, which is averaged out in the structure that is given. Before that averaging, Cu has 6 Cl (2 at 2.26, 2 at 2.32 and 2 at 2.66 Å).", "The electrons with a U may settle in several states, and this is the lowest that a search found in this cell.", "The crystal comes out as a metal with its U, which suits insulators: a U favours moments, and an order of charges or orbitals that would open a gap can be missed."]}}